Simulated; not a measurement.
{"formula": "CaV3Sb4", "space_group": "Fmmm", "property": "magnetic ground state among collinear orders", "method": {"name": "r²SCAN", "program": "dft", "known_error": "On metals of V to Ni other than oxides and halides in our tests, it told rightly whether a magnet has a net moment or is an antiferromagnet in 82 of 96, made strong magnets' net moments 14% too large on average, and gave moments to 13 of 22 that have no magnetic order. Its competing phases and elements may have used one too. Put on one zero, their energies agreed within 0.13 meV per atom in nine of ten, but about one magnetic run in fifty ended in another state."}, "notes": ["The moments are spins alone, and a site's is that within a sphere whose radius is about 0.4 of its atom's shortest bond.", "A label such as V1 counts that element's sites, in the structure's order.", "The values with spin–orbit coupling rest on a further run, with no atom moved and the spins started along c. All the others leave it out.", "r²SCAN can give a metal moments that are too large, or that the real one lacks, and can choose the wrong order.", "r²SCAN's large moments on V made several metals' volumes over 5% too large in our tests."], "caution": "Some of these results are doubtful; see the notes after them.", "values": {"magnetic_order": "antiferromagnetic", "kind_of_order_is_decided_in_this_method": true, "net_moment_μB_per_formula_unit": 0.0, "site_moments_μB": {"V1": [1.75, -1.75], "V2": [1.71, -1.71], "Sb2": [0.04, -0.04]}, "with_spin_orbit": {"sizes_of_spin_moments_μB": {"V": 1.73}}, "without_it_on_the_same_k_points": {"sizes_of_spin_moments_μB": {"V": 1.72}}, "list_of_orders": [{"order": "the ground state's order (spins opposed in all of the V2–V2 pairs at 2.84 Å, half of the V1–V2 pairs at 2.90 Å, none of the V1–V1 pairs at 4.21 Å, none of the V2–V2 pairs at 5.04 Å and all at 7.58 Å)", "energy_meV_per_magnetic_atom": -33}, {"order": "spins opposed in all of the V2–V2 pairs at 2.84 Å, half of the V1–V2 pairs at 2.90 Å, none of the V1–V1 pairs at 4.21 Å, none of the V2–V2 pairs at 5.04 Å and none at 7.58 Å", "energy_meV_per_magnetic_atom": -31}, {"order": "spins opposed in all of the V2–V2 pairs at 2.84 Å, half of the V1–V2 pairs at 2.90 Å, none of the V1–V1 pairs at 4.21 Å, all of the V2–V2 pairs at 5.04 Å and all at 7.58 Å", "energy_meV_per_magnetic_atom": -30}, {"order": "spins opposed in none of the V2–V2 pairs at 2.84 Å, all of the V1–V2 pairs at 2.90 Å, none of the V1–V1 pairs at 4.21 Å, none of the V2–V2 pairs at 5.04 Å and none at 7.58 Å", "energy_meV_per_magnetic_atom": 0}]}, "structure": {"cell": {"a": 5.673, "b": 10.084, "c": 24.122}, "sites": [["Ca", "8i", 0, 0, 0.1954], ["V", "8i", 0, 0, 0.4127], ["V", "16j", 0.25, 0.25, 0.0928], ["Sb", "8h", 0, 0.328, 0], ["Sb", "8i", 0, 0, 0.0645], ["Sb", "16m", 0, 0.156, 0.3179]], "relaxed_in": "r²SCAN", "starting_structure": "a calculated one from the Open Quantum Materials Database"}, "ground_state": {"method": "r²SCAN", "program": "dft", "energy_above_hull_meV_per_atom": 56}, "notes_on_the_results": {"notes": ["By their coarse meshes of k-points, the list's energies can be several meV off.", "Spins are opposed in all of the V2–V2 pairs at 2.84 Å and in half of the V1–V2 pairs at 2.90 Å.", "This is the lowest state found from 47 collinear starts. The list's distances and energies, per V, are from rougher runs with fewer k-points, on one structure close to the final one. With the two compared states relaxed and with the full k-points, this state lies 100 meV per V below parallel spins. The list leaves out further states, from −28 up.", "In its magnetic order, a distortion shifts atoms by up to 0.09 Å, which is averaged out in the structure that is given.", "In the relaxed state with parallel spins, an ion's moment is under half of its size here, so that difference isn't a coupling of the spins."]}}